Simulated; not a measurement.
{"subject": "A step of wet etching: the Al–N bond of AlCl₂(H₂O)–NH₂, attacked in water by H₃PO₄, with 3 further water molecules", "context": "The cluster is a free molecule that stands for one site of AlN, with no lattice to hold it. A metal starts with at most four neighbours here, fewer than it has in many solids, and so may react far more easily than its film. Its levels include its uptake of water, which is taken to be fast, so they aren't like for like with a nonmetal's. It can take up only the case's own few waters, which it shares with any second metal, so it may still have too few. The etchant is met in hot phosphoric acid. Clusters and etchants are crossed systematically, so this needn't be a workable etch, and one step's rate isn't a film's etch rate.", "cluster_smiles": "[OH2]->[Al:1]([Cl])([Cl])[NH2:2]", "etchant_smiles": "[OH:3]P(O)(O)=O", "numbered_atoms": "1 is the centre, 2 leaves it, and 3 or an atom like it attacks. Protons on N, O, S and halogens are free to move, so the names are of the starting forms.", "total_charge": 0, "method": {"search": "A learned potential (OrbMol-v2), with a correction for the solvent that we fitted to DFT, searched at random for the complexes, intermediates and saddles, with protons passing directly or by way of the other molecules. It kept only paths on which the named etchant breaks the named bond, though a water may bind the centre too, and which leave the cluster's other bonds whole. So an attack by another of the molecules, on another bond or on a capping group may be faster. Most of that search ran on a quicker network that we taught to copy the potential, which then refined the lowest. A second search tried more of the waters on each metal, and other ways of sharing them and their protons, at the minima and saddles of the likelier paths, and a third did so again at those that then seemed to decide the barrier. DFT converged those that seemed clearly lower, and ωB97M-V chose among them. B3LYP-D4 binds each of a metal's ligands about 10 kJ/mol more weakly than ωB97M-V. That, and its liking for H₃O⁺, were then allowed for in choosing those forms, the paths and the side wells. All structures are closed shells, so no path by way of radicals, or of the solid's own electrons and holes, was searched.", "structures_and_vibrations": "B3LYP-D4 in PySCF, in a C-PCM continuum of water with SMD's radii (but at least 2 Å for metals), then converged the lowest candidates, followed each saddle downhill to both its ends by relaxations in short steps, and gave the vibrations, by differences of its forces. Its basis is def2-SVP on H to F, and def2-TZVP on heavier atoms without the main groups' f functions, with diffuse functions on N, chalcogens and halogens. Every structure, vibration and energy here is from DFT or beyond. ", "energies": "Final energies are single points by PySCF, in the def2-TZVPD basis with density fitting, in SMD's continuum of water at 25 °C, with SMD18's radii for Br and I and at least 2 Å for each metal. Elements past Kr have def2's scalar-relativistic core potentials, and there is no other relativity, no spin–orbit coupling and no counterpoise correction. The second continuum is C-PCM, with 1.2 times the van der Waals radii (1.32 Å for H, and at least 2.4 Å for metals) and no surface tensions. The values in a vacuum are on the same structures. There most ions with two or more negative charges don't bind their last electrons, which only the basis holds in. CCSD(T) is a composite estimate of its basis limit in a vacuum, with ωB97M-V's solvation energy added: Hartree–Fock in quadruple zeta, MP2's correlation extrapolated from triple and quadruple zeta (both by PySCF), and Psi4's DLPNO-CCSD(T) less its local MP2 in triple zeta, with its normal cut-offs, but for a tight one on pairs and looser ones on triples. The bases are jun-cc-pV(n+d)Z for H, B to F and Al to Cl, cc-pwCVnZ for the d block, and aug-cc-pwCVnZ less its highest diffuse shell for the heavier p block, with core potentials from Cu on. The d block's outer cores and the heavier p block's d shells are correlated, and other cores are frozen. On 14 small reactions of ours, the local approximation was 0.014 eV (0.6% of their mean size) from canonical CCSD(T) on average, and at most 0.04 eV (3%), and bound every complex a little too weakly.", "charges_and_bond_orders": "Charges, Wiberg's bond orders (both in intrinsic atomic orbitals) and frontier levels are ωB97M-V's in SMD. Atoms are numbered by their lines in that point's own structure, and angles are in degrees.", "free_energies": "A free energy adds to each method's energy the zero-point and thermal terms of a rigid rotor and harmonic oscillator, with Grimme's free-rotor entropy for soft modes, at 1 mol/L. Each state is the lowest arrangement that was found for it, with no symmetry number or entropy of conformers, so values are for one bond. Changes of conformer and of hydrogen bonds, the moves of protons away from an intermediate's centre or within the reactants' and products' complexes, and a metal's uptake of water are all taken to be fast.", "barriers_and_rates": "The barrier is the largest rise in free energy along the path, from the separate reactants, their complex, or any intermediate that is reached before that rise's top. B3LYP-D4, with estimated thermal terms, judges which minima off the path are so reached. But where such a minimum seemed deep enough to raise the barrier, and its way in lay within about 30 kJ/mol of that top, ωB97M-V at 25 °C settles it for all methods. Every method's barrier is along the path that is lowest by ωB97M-V, which needn't be its own lowest. Rates are Eyring's, with no tunnelling or recrossing. The continuum is that of pure water at 25 °C at every temperature, which is a rough stand-in for a hot or concentrated bath, and its own entropy is counted in the energy. Bringing molecules together costs a gas's entropy here, so a barrier from the separate reactants probably grows too fast with temperature, by roughly 15 kJ/mol in 100 K, and these rates give no reliable activation energy."}, "known_errors": "These calculations missed their check against measurements, in every method. On 31 measured rates of molecules in water, ωB97M-V's barriers are 13 kJ/mol (17%) off on average, which is over a hundredfold in rate. It orders 49 of 53 clearly different pairs of molecules' rates rightly, but its differences are about as far off as the measured ones are large. Against 19 etch rates of Si, Ge and their compounds, each taken as one site's barrier, it's 27 kJ/mol (30%) off, and orders only 16 of 21 clear pairs rightly, so it doesn't predict selectivities. Its 22 activation energies are 30 kJ/mol (51%) too low on average. No molecule tested an oxidation, fluoride's attack on Si, or any bond of Si or Ge but Si–O, and nothing tested HfO₂, ZrO₂, a low-k film or any III–V compound but AlN. For metals, ωB97M-V's barriers are 15 kJ/mol (29%) too low on average for eight exchanges on dissolved Al and Ga. Against nine etch rates of metals' oxides they are 44 (54%) too low, and order only 8 of 14 clear pairs rightly. In our own tests, three new searches in place of the one, with an earlier and less thorough way of following them up, moved 102 barriers by 4 kJ/mol (6%) on average, 13 of them by over 10, and by at most 26. Converging and vibrating the structures again in a triple-zeta basis on every atom moved 21 smaller cases' barriers by 1.2 kJ/mol (1.4%) on average, and by at most 4. The forces leave out the grid's response. Adding it, on a finer grid, moved 34 structures' free energies by 0.3 kJ/mol on average (0.4% of a typical barrier), and by at most 3.", "separate_reactants": {"about": "The zero of every level is the cluster alone at 1 mol/L, and the etchant together with its waters at 1 mol/L, each in the continuum. The cluster's form has NH₃(Al) and OH(Al) in place of the named form's NH₂(Al) and OH₂(Al), since none was found that is clearly lower by ωB97M-V. Its metal has taken up no more water there, so the other levels include any that it then binds.", "cluster": {"centre": "Al2", "centre's_charge": 1.27, "centre's_neighbours": [{"atoms": "Al2–N1", "group": "NH₃, which leaves", "length_ang": 1.938, "bond_order": 0.41, "charge": -0.83, "hydrogen_bonds_accepted": 0}, {"atoms": "Al2–O3", "group": "OH", "length_ang": 1.726, "bond_order": 0.66, "charge": -0.99, "hydrogen_bonds_accepted": 0, "angle_from_the_leaving_atom": 103}, {"atoms": "Al2–Cl4", "group": "Cl", "length_ang": 2.162, "bond_order": 0.79, "charge": -0.48, "hydrogen_bonds_accepted": 0, "angle_from_the_leaving_atom": 106}, {"atoms": "Al2–Cl5", "group": "Cl", "length_ang": 2.162, "bond_order": 0.79, "charge": -0.48, "hydrogen_bonds_accepted": 0, "angle_from_the_leaving_atom": 106}], "highest_filled_eV": -10.647, "lowest_empty_eV": 0.465}, "etchant_with_its_waters": {"molecules": "H₃PO₄ + 3 H₂O", "highest_filled_eV": -11.023, "imaginary_modes_counted_as_real_per_cm": ["14i"]}}, "mechanism": "binding first: the metal takes a new group, beside its waters or in place of one, and the bond breaks afterwards", "lowest_path_found": [{"point": "the reactants' complex", "molecules": "AlH₉NO₃Cl₂⁺ + H₂PO₄⁻ + H₂O", "free_energy_at_25_C_kJ_per_mol": {"ωB97M-V": -26.3, "PBE0-D3(BJ)": -20.0, "r²SCAN-D4": -28.3, "LC-ωPBE-D3(BJ)": -23.6, "ωB97M-V in C-PCM": -33.8}, "energy_without_thermal_terms_by_ωB97M-V_kJ_per_mol": -101.8, "centre": "Al2", "centre's_charge": 1.22, "centre's_neighbours": [{"atoms": "Al2–N5", "group": "NH₃, which leaves", "length_ang": 2.009, "bond_order": 0.37, "charge": -0.8, "hydrogen_bonds_accepted": 0}, {"atoms": "Al2–O1", "group": "OH₂", "length_ang": 1.94, "bond_order": 0.35, "charge": -0.72, "hydrogen_bonds_accepted": 0, "angle_from_the_leaving_atom": 90}, {"atoms": "Al2–Cl3", "group": "Cl", "length_ang": 2.319, "bond_order": 0.62, "charge": -0.57, "hydrogen_bonds_accepted": 0, "angle_from_the_leaving_atom": 89}, {"atoms": "Al2–Cl4", "group": "Cl", "length_ang": 2.304, "bond_order": 0.63, "charge": -0.56, "hydrogen_bonds_accepted": 0, "angle_from_the_leaving_atom": 91}, {"atoms": "Al2–O12", "group": "OH₂", "length_ang": 1.934, "bond_order": 0.37, "charge": -0.72, "hydrogen_bonds_accepted": 0, "angle_from_the_leaving_atom": 178}, {"atoms": "Al2–O13", "group": "OH₂", "length_ang": 1.95, "bond_order": 0.35, "charge": -0.73, "hydrogen_bonds_accepted": 0, "angle_from_the_leaving_atom": 88}]}, {"point": "saddle 1", "what": "Between the two ends of its descents, Al2–O8 forms.", "unstable_mode_per_cm": "40i", "that_mode_mostly_changes": ["Al2–O8"], "free_energy_at_25_C_kJ_per_mol": {"ωB97M-V": 15.8, "PBE0-D3(BJ)": 13.8, "r²SCAN-D4": 9.0, "LC-ωPBE-D3(BJ)": 14.2, "ωB97M-V in C-PCM": 16.0}, "energy_without_thermal_terms_by_ωB97M-V_kJ_per_mol": -58.0, "centre": "Al2", "centre's_charge": 1.23, "centre's_neighbours": [{"atoms": "Al2–N5", "group": "NH₃, which leaves", "length_ang": 1.972, "bond_order": 0.4, "charge": -0.82, "hydrogen_bonds_accepted": 0}, {"atoms": "Al2–O1", "group": "OH₂", "length_ang": 1.867, "bond_order": 0.42, "charge": -0.73, "hydrogen_bonds_accepted": 0, "angle_from_the_leaving_atom": 148}, {"atoms": "Al2–Cl3", "group": "Cl", "length_ang": 2.188, "bond_order": 0.77, "charge": -0.49, "hydrogen_bonds_accepted": 0, "angle_from_the_leaving_atom": 105}, {"atoms": "Al2–Cl4", "group": "Cl", "length_ang": 2.3, "bond_order": 0.63, "charge": -0.53, "hydrogen_bonds_accepted": 1, "angle_from_the_leaving_atom": 89}, {"atoms": "Al2–O8", "group": "OH(P)", "length_ang": 3.067, "bond_order": 0.06, "charge": -0.87, "hydrogen_bonds_accepted": 0, "angle_from_the_leaving_atom": 67}, {"atoms": "Al2–O12", "group": "OH₂", "length_ang": 1.913, "bond_order": 0.38, "charge": -0.74, "hydrogen_bonds_accepted": 0, "angle_from_the_leaving_atom": 86}]}, {"point": "intermediate 1", "what": "an intermediate with the bond whole, and a new group other than water on the metal", "molecules": "AlH₉PNO₆Cl₂ + 2 H₂O", "free_energy_at_25_C_kJ_per_mol": {"ωB97M-V": -1.9, "PBE0-D3(BJ)": 2.5, "r²SCAN-D4": -5.2, "LC-ωPBE-D3(BJ)": -1.8, "ωB97M-V in C-PCM": -3.8}, "energy_without_thermal_terms_by_ωB97M-V_kJ_per_mol": -77.7, "centre": "Al2", "centre's_charge": 1.2, "centre's_neighbours": [{"atoms": "Al2–N5", "group": "NH₃, which leaves", "length_ang": 1.998, "bond_order": 0.39, "charge": -0.8, "hydrogen_bonds_accepted": 0}, {"atoms": "Al2–O1", "group": "OH₂", "length_ang": 1.92, "bond_order": 0.38, "charge": -0.72, "hydrogen_bonds_accepted": 0, "angle_from_the_leaving_atom": 173}, {"atoms": "Al2–Cl3", "group": "Cl", "length_ang": 2.278, "bond_order": 0.66, "charge": -0.56, "hydrogen_bonds_accepted": 0, "angle_from_the_leaving_atom": 94}, {"atoms": "Al2–Cl4", "group": "Cl", "length_ang": 2.316, "bond_order": 0.61, "charge": -0.55, "hydrogen_bonds_accepted": 1, "angle_from_the_leaving_atom": 90}, {"atoms": "Al2–O8", "group": "OH(P)", "length_ang": 2.046, "bond_order": 0.3, "charge": -0.83, "hydrogen_bonds_accepted": 0, "angle_from_the_leaving_atom": 88}, {"atoms": "Al2–O12", "group": "OH₂", "length_ang": 1.942, "bond_order": 0.35, "charge": -0.73, "hydrogen_bonds_accepted": 0, "angle_from_the_leaving_atom": 88}]}, {"point": "saddle 2", "what": "Between the two ends of its descents, H19 moves from O8 to O13, H22 moves from O11 to O10 and H26 moves from O13 to O11.", "unstable_mode_per_cm": "612i", "that_mode_mostly_changes": ["O13–H19", "O8–H19"], "free_energy_at_25_C_kJ_per_mol": {"ωB97M-V": 0.7, "PBE0-D3(BJ)": 1.0, "r²SCAN-D4": -8.6, "LC-ωPBE-D3(BJ)": -1.4, "ωB97M-V in C-PCM": 2.5}, "energy_without_thermal_terms_by_ωB97M-V_kJ_per_mol": -71.0, "centre": "Al2", "centre's_charge": 1.2, "centre's_neighbours": [{"atoms": "Al2–N5", "group": "NH₃, which leaves", "length_ang": 2.003, "bond_order": 0.39, "charge": -0.8, "hydrogen_bonds_accepted": 0}, {"atoms": "Al2–O1", "group": "OH₂", "length_ang": 1.999, "bond_order": 0.32, "charge": -0.7, "hydrogen_bonds_accepted": 0, "angle_from_the_leaving_atom": 90}, {"atoms": "Al2–Cl3", "group": "Cl", "length_ang": 2.284, "bond_order": 0.65, "charge": -0.55, "hydrogen_bonds_accepted": 0, "angle_from_the_leaving_atom": 93}, {"atoms": "Al2–Cl4", "group": "Cl", "length_ang": 2.332, "bond_order": 0.6, "charge": -0.54, "hydrogen_bonds_accepted": 1, "angle_from_the_leaving_atom": 89}, {"atoms": "Al2–O8", "group": "OH(P)", "length_ang": 1.942, "bond_order": 0.36, "charge": -0.9, "hydrogen_bonds_accepted": 0, "angle_from_the_leaving_atom": 89}, {"atoms": "Al2–O12", "group": "OH₂", "length_ang": 1.929, "bond_order": 0.37, "charge": -0.72, "hydrogen_bonds_accepted": 0, "angle_from_the_leaving_atom": 176}], "other_changing_bonds": [{"atoms": "O8–H19", "length_ang": 1.19, "bond_order": 0.42}, {"atoms": "O11–H26", "length_ang": 1.572, "bond_order": 0.17}, {"atoms": "O13–H19", "length_ang": 1.226, "bond_order": 0.4}]}, {"point": "intermediate 2", "what": "an intermediate with the bond whole, and a new group other than water on the metal", "molecules": "AlH₉PNO₆Cl₂ + 2 H₂O", "free_energy_at_25_C_kJ_per_mol": {"ωB97M-V": -48.6, "PBE0-D3(BJ)": -42.6, "r²SCAN-D4": -48.3, "LC-ωPBE-D3(BJ)": -46.2, "ωB97M-V in C-PCM": -60.9}, "energy_without_thermal_terms_by_ωB97M-V_kJ_per_mol": -120.6, "centre": "Al2", "centre's_charge": 1.22, "centre's_neighbours": [{"atoms": "Al2–N5", "group": "NH₃, which leaves", "length_ang": 2.02, "bond_order": 0.35, "charge": -0.81, "hydrogen_bonds_accepted": 0}, {"atoms": "Al2–O1", "group": "OH₂", "length_ang": 1.935, "bond_order": 0.36, "charge": -0.72, "hydrogen_bonds_accepted": 0, "angle_from_the_leaving_atom": 88}, {"atoms": "Al2–Cl3", "group": "Cl", "length_ang": 2.308, "bond_order": 0.62, "charge": -0.57, "hydrogen_bonds_accepted": 0, "angle_from_the_leaving_atom": 89}, {"atoms": "Al2–Cl4", "group": "Cl", "length_ang": 2.39, "bond_order": 0.55, "charge": -0.54, "hydrogen_bonds_accepted": 1, "angle_from_the_leaving_atom": 179}, {"atoms": "Al2–O6", "group": "O(P)", "length_ang": 1.838, "bond_order": 0.44, "charge": -1.01, "hydrogen_bonds_accepted": 0, "angle_from_the_leaving_atom": 88}, {"atoms": "Al2–O12", "group": "OH₂", "length_ang": 1.949, "bond_order": 0.35, "charge": -0.71, "hydrogen_bonds_accepted": 0, "angle_from_the_leaving_atom": 90}], "imaginary_modes_counted_as_real_per_cm": ["6i"]}, {"point": "saddle 3", "what": "Between the two ends of its descents, Al2–N5 breaks and H23 moves from O12 to N5.", "unstable_mode_per_cm": "186i", "that_mode_mostly_changes": ["N5–H23", "Al2–N5"], "free_energy_at_25_C_kJ_per_mol": {"ωB97M-V": 15.9, "PBE0-D3(BJ)": 20.5, "r²SCAN-D4": 15.2, "LC-ωPBE-D3(BJ)": 20.0, "ωB97M-V in C-PCM": 4.4}, "energy_without_thermal_terms_by_ωB97M-V_kJ_per_mol": -51.2, "centre": "Al2", "centre's_charge": 1.21, "centre's_neighbours": [{"atoms": "Al2–N5", "group": "NH₃, which leaves", "length_ang": 2.855, "bond_order": 0.1, "charge": -0.83, "hydrogen_bonds_accepted": 1}, {"atoms": "Al2–O1", "group": "OH₂", "length_ang": 1.883, "bond_order": 0.4, "charge": -0.72, "hydrogen_bonds_accepted": 0, "angle_from_the_leaving_atom": 87}, {"atoms": "Al2–Cl3", "group": "Cl", "length_ang": 2.256, "bond_order": 0.68, "charge": -0.53, "hydrogen_bonds_accepted": 0, "angle_from_the_leaving_atom": 83}, {"atoms": "Al2–Cl4", "group": "Cl", "length_ang": 2.235, "bond_order": 0.69, "charge": -0.48, "hydrogen_bonds_accepted": 1, "angle_from_the_leaving_atom": 168}, {"atoms": "Al2–O6", "group": "O(P)", "length_ang": 1.818, "bond_order": 0.46, "charge": -1.01, "hydrogen_bonds_accepted": 0, "angle_from_the_leaving_atom": 79}, {"atoms": "Al2–O12", "group": "OH₂", "length_ang": 1.923, "bond_order": 0.35, "charge": -0.73, "hydrogen_bonds_accepted": 0, "angle_from_the_leaving_atom": 67}], "other_changing_bonds": [{"atoms": "N5–H23", "length_ang": 1.902, "bond_order": 0.08}]}, {"point": "the products' complex", "molecules": "AlH₃PO₅Cl₂⁻ + NH₄⁺ + 3 H₂O", "free_energy_at_25_C_kJ_per_mol": {"ωB97M-V": -46.8, "PBE0-D3(BJ)": -53.5, "r²SCAN-D4": -57.3, "LC-ωPBE-D3(BJ)": -48.1, "ωB97M-V in C-PCM": -56.4}, "energy_without_thermal_terms_by_ωB97M-V_kJ_per_mol": -107.3, "centre": "Al2", "centre's_charge": 1.25, "centre's_neighbours": [{"atoms": "Al2–N5", "group": "NH₄, which leaves", "length_ang": 6.785, "bond_order": 0, "charge": -0.61, "hydrogen_bonds_accepted": 0}, {"atoms": "Al2–O1", "group": "OH", "length_ang": 1.743, "bond_order": 0.59, "charge": -0.94, "hydrogen_bonds_accepted": 1}, {"atoms": "Al2–Cl3", "group": "Cl", "length_ang": 2.166, "bond_order": 0.78, "charge": -0.48, "hydrogen_bonds_accepted": 0}, {"atoms": "Al2–Cl4", "group": "Cl", "length_ang": 2.184, "bond_order": 0.75, "charge": -0.47, "hydrogen_bonds_accepted": 1}, {"atoms": "Al2–O9", "group": "O(P)", "length_ang": 1.758, "bond_order": 0.52, "charge": -1.01, "hydrogen_bonds_accepted": 0}]}], "barrier": {"at_25_C_kJ_per_mol": {"ωB97M-V": 64.5, "PBE0-D3(BJ)": 63.0, "r²SCAN-D4": 63.5, "LC-ωPBE-D3(BJ)": 66.1, "ωB97M-V in C-PCM": 65.3}, "range_over_the_methods_kJ_per_mol": 3.1, "that_range_as_percent_of_ωB97M-V's_barrier": 5, "by_ωB97M-V_it_runs": "from intermediate 2 to saddle 3", "its_parts_by_ωB97M-V_kJ_per_mol": {"energy_in_a_vacuum": 56.3, "the_continuum": 13.1, "zero_point_energy": -5.5, "thermal_enthalpy": -0.5, "minus_T_times_entropy": 1.2}, "the_same_rise_by_the_structures'_B3LYP-D4_kJ_per_mol": 62.0}, "rates": [{"celsius": 25, "barrier_by_ωB97M-V_kJ_per_mol": 64.5, "log10_of_the_rate_per_second_with_1_mol_per_L_of_etchant": {"ωB97M-V": 1.5, "PBE0-D3(BJ)": 1.7, "r²SCAN-D4": 1.7, "LC-ωPBE-D3(BJ)": 1.2, "ωB97M-V in C-PCM": 1.3}}, {"celsius": 80, "barrier_by_ωB97M-V_kJ_per_mol": 64.9, "log10_of_the_rate_per_second_with_1_mol_per_L_of_etchant": {"ωB97M-V": 3.3, "PBE0-D3(BJ)": 3.5, "r²SCAN-D4": 3.4, "LC-ωPBE-D3(BJ)": 3.0, "ωB97M-V in C-PCM": 3.1}}, {"celsius": 160, "barrier_by_ωB97M-V_kJ_per_mol": 65.5, "log10_of_the_rate_per_second_with_1_mol_per_L_of_etchant": {"ωB97M-V": 5.1, "PBE0-D3(BJ)": 5.2, "r²SCAN-D4": 5.2, "LC-ωPBE-D3(BJ)": 4.9, "ωB97M-V in C-PCM": 5.0}}], "net_reaction": {"about": "That bond's reaction with the neutral reagent, between separate molecules in the continuum with no explicit water, each at 1 mol/L but for water, which is pure. The form of [NH2][Al](<-[OH2])([Cl])[Cl] that is used has NH₃(Al) and OH(Al) in place of the named form's NH₂(Al) and OH₂(Al), since none was found that is clearly lower by ωB97M-V. Against eight measured equilibria, ωB97M-V's net reactions are 28 kJ/mol (109%) too favourable for the four in which HF replaces a borate's OH, and 6 (47%) off on average for the rest.", "smiles": "O=P(O)(O)O + [NH2][Al](<-[OH2])([Cl])[Cl] >> N + O=P(O)(O)[O][Al](<-[OH2])([Cl])[Cl]", "free_energy_at_25_C_kJ_per_mol": {"ωB97M-V": 3.2, "PBE0-D3(BJ)": 3.8, "r²SCAN-D4": 2.3, "LC-ωPBE-D3(BJ)": 4.9, "CCSD(T)": 1.7, "ωB97M-V in C-PCM": 1.8}, "energy_without_thermal_terms_by_ωB97M-V_kJ_per_mol": -4.5}, "other_saddles_or_held_points": {"about": "These are the structures' own B3LYP-D4 energies, with no thermal terms, above the reactants' complex. None is on the paths above.", "list": [{"between": ["the reactants' complex", "intermediate 2"], "is_a_saddle": true, "energy_kJ_per_mol": 35.6, "changing_bonds_ang": ["Al–O 3.04"]}]}, "starts_in_the_search": 10501, "series": ["AlCl₂(H₂O) bound to an element of group V, in which what changes is the group that leaves", "AlCl₂(H₂O)–NH₂ with each etchant"], "structures_ang": {"the separate cluster": ["N 1.136 0.168 0.560", "Al -0.646 -0.228 -0.090", "O -0.707 0.597 -1.605", "Cl -1.999 0.516 1.423", "Cl -0.759 -2.384 -0.210", "H 1.861 -0.151 -0.095", "H 1.346 -0.273 1.464", "H 1.283 1.177 0.685", "H -1.516 0.578 -2.133"], "the reactants' complex": ["O -0.173 1.324 0.536", "Al 0.008 1.175 -1.390", "Cl -1.911 2.455 -1.628", "Cl 0.393 0.824 -3.634", "N 1.108 2.856 -1.417", "O -0.083 -3.179 1.226", "P 0.656 -1.879 1.808", "O 1.191 -2.305 3.257", "O -0.338 -0.776 2.063", "O 1.789 -1.599 0.871", "O -2.652 -0.929 0.632", "O -1.001 -0.474 -1.329", "O 1.638 0.187 -0.982", "H -0.207 0.505 1.131", "H -0.910 1.895 0.809", "H 1.014 3.397 -0.551", "H 2.108 2.665 -1.531", "H 0.839 3.482 -2.180", "H 1.884 -2.987 3.246", "H -1.366 -0.782 -2.173", "H -3.222 -0.170 0.833", "H -1.929 -0.900 1.305", "H -0.876 -3.450 1.720", "H -1.703 -0.623 -0.615", "H 1.669 -0.516 -0.248", "H 2.075 -0.198 -1.758"], "saddle 1": ["O 1.276 -0.528 1.442", "Al -0.451 -1.237 1.412", "Cl -0.428 -3.017 2.684", "Cl -1.048 0.394 2.919", "N -2.275 -1.164 0.665", "O -0.334 -0.744 -2.338", "P -0.099 0.724 -2.068", "O -0.786 1.002 -0.657", "O -0.911 1.605 -3.140", "O 1.306 1.241 -2.096", "O 2.851 -0.268 -0.522", "O 0.035 -2.089 -0.230", "O -0.002 2.862 1.019", "H 1.495 0.151 2.099", "H 1.929 -0.438 0.640", "H -2.999 -1.066 1.381", "H -2.515 -1.985 0.100", "H -2.348 -0.345 0.049", "H -0.444 1.786 -0.128", "H -1.839 1.337 -3.252", "H 2.360 0.336 -1.148", "H 3.657 0.207 -0.267", "H -0.112 -1.580 -1.124", "H 0.920 -2.485 -0.282", "H 0.961 2.983 1.037", "H -0.200 2.317 1.805"], "intermediate 1": ["O 1.345 -0.741 1.383", "Al -0.533 -0.968 1.053", "Cl -0.697 -2.643 2.588", "Cl -1.111 0.711 2.541", "N -2.438 -1.126 0.469", "O -0.419 -0.894 -2.460", "P -0.109 0.499 -2.004", "O -0.297 0.479 -0.375", "O -1.224 1.529 -2.506", "O 1.213 1.120 -2.304", "O 2.924 0.492 -0.271", "O -0.081 -2.254 -0.330", "O 0.470 2.690 0.667", "H 1.633 -0.557 2.290", "H 1.951 -0.222 0.749", "H -3.072 -1.197 1.269", "H -2.609 -1.954 -0.110", "H -2.750 -0.317 -0.078", "H 0.013 1.371 0.038", "H -2.137 1.202 -2.430", "H 2.373 0.785 -1.041", "H 3.301 1.304 0.102", "H -0.164 -1.876 -1.267", "H 0.791 -2.674 -0.259", "H 1.440 2.711 0.698", "H 0.188 2.527 1.587"], "saddle 2": ["O 1.102 -0.852 1.625", "Al -0.742 -1.172 0.926", "Cl -1.016 -2.661 2.636", "Cl -2.875 -1.448 0.024", "N -1.428 0.356 2.023", "O -0.199 -1.416 -2.465", "P -0.406 0.023 -2.064", "O -0.216 0.083 -0.460", "O -1.938 0.444 -2.281", "O 0.425 1.075 -2.721", "O 2.574 2.277 -1.692", "O -0.010 -2.558 -0.198", "O 1.266 1.746 0.457", "H 1.265 -1.131 2.542", "H 1.503 0.034 1.518", "H -0.742 0.713 2.696", "H -2.253 0.088 2.567", "H -1.709 1.154 1.445", "H 0.469 0.965 -0.051", "H -2.536 -0.112 -1.731", "H 3.371 1.734 -1.801", "H 1.854 1.801 -2.188", "H -0.403 -3.442 -0.124", "H -0.044 -2.277 -1.179", "H 0.810 2.534 0.800", "H 1.880 2.041 -0.302"], "intermediate 2": ["O -0.879 1.184 1.940", "Al -0.487 -0.520 1.110", "Cl -1.134 -1.657 3.011", "Cl 1.767 -0.409 1.896", "N -2.401 -0.583 0.467", "O -0.046 0.310 -0.470", "P 0.910 1.078 -1.367", "O 2.331 1.110 -0.645", "O 1.126 0.241 -2.695", "O 0.484 2.457 -1.742", "O -0.733 3.385 0.534", "O -0.142 -2.228 0.237", "O 1.484 -2.309 -1.909", "H -0.779 2.039 1.404", "H -0.532 1.353 2.830", "H -2.698 -1.531 0.225", "H -3.061 -0.245 1.172", "H -2.542 -0.010 -0.370", "H 2.327 0.611 0.217", "H 1.298 -0.724 -2.511", "H -0.167 4.056 0.945", "H -0.289 3.157 -0.323", "H 0.044 -2.993 0.803", "H 0.476 -2.270 -0.544", "H 2.408 -2.497 -1.674", "H 1.235 -3.004 -2.541"], "saddle 3": ["O 0.670 -2.225 -0.506", "Al 0.474 -1.004 0.915", "Cl 0.104 -2.777 2.260", "Cl 2.553 -0.457 1.523", "N -2.340 -1.212 0.479", "O 0.226 0.253 -0.376", "P 0.780 1.359 -1.262", "O 0.026 2.702 -0.901", "O 2.306 1.584 -0.844", "O 0.683 1.129 -2.729", "O 0.828 -1.593 -3.004", "O -0.544 0.091 2.124", "O -0.263 2.760 1.762", "H 0.758 -3.181 -0.377", "H 0.729 -1.987 -1.498", "H -3.000 -1.726 1.067", "H -2.877 -0.498 -0.019", "H -2.024 -1.875 -0.234", "H -0.096 2.825 0.083", "H 2.573 1.070 -0.048", "H 0.751 -0.605 -3.023", "H 0.065 -1.923 -3.503", "H -1.442 -0.163 1.787", "H -0.457 1.076 1.995", "H 0.525 3.097 2.220", "H -1.005 3.283 2.110"], "the products' complex": ["O -1.954 2.818 -1.010", "Al -2.483 1.159 -1.077", "Cl -4.555 0.912 -0.496", "Cl -2.219 0.305 -3.069", "N 2.644 -2.082 1.966", "O 0.967 0.607 -0.333", "P -0.111 0.137 0.717", "O -0.002 1.173 1.883", "O -1.501 0.243 0.059", "O 0.144 -1.245 1.237", "O 0.471 -3.063 -0.841", "O 0.857 -0.886 -2.455", "O -0.682 3.551 1.210", "H -2.419 3.491 -1.526", "H 3.295 -1.290 2.029", "H -0.246 2.143 1.640", "H 2.611 -2.562 2.873", "H 0.969 0.060 -1.194", "H 1.680 -1.734 1.703", "H 0.088 4.088 0.967", "H 2.982 -2.737 1.251", "H 0.282 -2.503 -0.053", "H 0.693 -1.748 -1.993", "H -0.004 -0.644 -2.841", "H -1.162 3.367 0.353", "H -0.345 -3.562 -0.999"]}, "run_times": ["search by a learned potential (OrbMol-v2) plus a model of solvation (26 atoms): 691 s on 32 vCPUs (Intel Xeon).", "convergence of saddles, with the descents to their ends, by B3LYP-D4 in C-PCM water, in PySCF, 5 runs (26 atoms): 584 to 1,037 s each on 16 vCPUs (AMD EPYC, Intel Xeon).", "relaxation of the lowest candidates by B3LYP-D4 in C-PCM water, in PySCF, 5 runs (26 atoms): 46 to 637 s each on 16 vCPUs (AMD EPYC, Intel Xeon).", "search by a learned potential (OrbMol-v2) plus a model of solvation, 8 runs (9 to 26 atoms): 17 to 2,197 s each on 16 vCPUs (AMD EPYC, Intel Xeon).", "vibrations by B3LYP-D4 in C-PCM water, in PySCF, 8 runs (26 atoms): 449 to 884 s each on 32 vCPUs (AMD EPYC, Intel Xeon).", "def2-TZVPD single points in PySCF, in four functionals in SMD water, and in ωB97M-V also in C-PCM and a vacuum, 8 runs (26 atoms): 614 to 920 s each on 8 vCPUs (AMD EPYC, Intel Xeon).", "search by a learned potential (OrbMol-v2) plus a model of solvation, 3 runs (4 to 9 atoms): 14 to 181 s each on 4 vCPUs (AMD EPYC).", "relaxation of the lowest candidates by B3LYP-D4 in C-PCM water, in PySCF, 5 runs (4 to 17 atoms): 19 to 276 s each on 4 vCPUs (AMD EPYC, Intel Xeon).", "vibrations by B3LYP-D4 in C-PCM water, in PySCF, 3 runs (4 to 9 atoms): 12 to 131 s each on 4 vCPUs (AMD EPYC).", "vibrations by B3LYP-D4 in C-PCM water, in PySCF, 3 runs (13 to 17 atoms): 196 to 213 s each on 16 vCPUs (AMD EPYC, Intel Xeon).", "def2-TZVPD single points in PySCF, in four functionals in SMD water, and in ωB97M-V also in C-PCM and a vacuum, 6 runs (4 to 17 atoms): 14 to 306 s each on 4 vCPUs (AMD EPYC, Intel Xeon).", "relaxation of the lowest candidates by B3LYP-D4 in C-PCM water, in PySCF (13 atoms): 161 s on 8 vCPUs (AMD EPYC)."]}